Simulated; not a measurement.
{"formula": "YNi2AsN", "space_group": "Cmcm", "property": "Bader charges", "method": {"name": "r²SCAN, with Bader's analysis of the density", "program": "our DFT code", "known_error": "In our tests on over 100 crystals, our DFT code's and VASP's mean charges of an element differed by 0.01 e in the median, and by about 0.3 e at most, in perchlorates, where our DFT code's match a calculation with all the electrons."}, "notes": ["A Bader charge is not an oxidation state: in a salt it's usually smaller, and in an alloy it also counts how the atoms share the space.", "Our own script averages the atoms' charges, and gives any maximum of the density on a bond between two like atoms of a non-metal or metalloid to those atoms.", "Electrons between the atoms, as in an electride, count as an atom's unless the density has a maximum there."], "values": {"mean_charges_e": {"Y": 1.91, "Ni": 0.15, "As": -0.54, "N": -1.66}, "mean_basin_volumes_Å3": {"Y": 13.4, "Ni": 11.8, "As": 17.6, "N": 12.6}}, "structure": {"cell": {"a": 3.455, "b": 11.532, "c": 6.75}, "sites": [["Y", "4c", 0, 0.4724, 0.25], ["Ni", "8f", 0, 0.1649, 0.0489], ["As", "4c", 0, 0.7379, 0.25], ["N", "4a", 0, 0, 0]], "relaxed_in": "r²SCAN", "starting_structure": "a calculated one from the Alexandria database"}, "ground_state": {"method": "r²SCAN", "program": "our DFT code", "energy_above_hull_meV_per_atom": 50, "magnetic_order": "none"}, "run_times": {"this_property": ["Our DFT code, r²SCAN single point with Bader charges (10 atoms, 750 k-points): 52 s on 4 vCPUs (AMD EPYC)."]}}